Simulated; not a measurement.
{"formula": "Ba4Pd3O9", "space_group": "P1", "property": "refractive index and optical absorption", "method": {"name": "r²SCAN by independent particles, moved to HSE06's gap, without excitons, local fields, phonons or spin–orbit coupling", "program": "dft", "known_error": "In our tests on 54 crystals with direct gaps over 1.2 eV, it missed the refractive index measured below the gap by 3% on average, while Abbe numbers were about a quarter too high, and absorption near the edge was often only half the measured."}, "notes": ["If this gap lies between the filled and the empty d levels of Pd, excitations within that shell can absorb light far below it.", "The onsets share the error of HSE06's gap. We have no test on such crystals, and in our tests on nine compounds of Pd, Pt or Ir without moments, none an oxide, fluoride or chloride, HSE06 missed the measured gap by 0.3 eV on average, either way.", "The remaining notes are on the crystal's structure and ground state.", "In our tests on compounds of Rh, Ir, Pd, Pt or Au with oxygen or a halogen, the gap in r²SCAN was typically 30 to 50% narrower than HSE06's, which may itself be too wide."], "structure": {"cell": {"a": 8.42, "b": 10.1, "c": 10.129, "alpha": 60.42, "beta": 89.91, "gamma": 90.02}, "sites": [["Ba", "1a", 0, 0, 0], ["Ba", "1a", 0.0024, 0.7085, 0.656], ["Ba", "1a", 0.0033, 0.3719, 0.352], ["Ba", "1a", 0.2506, 0.0367, 0.3351], ["Ba", "1a", 0.2516, 0.3686, 0.6623], ["Ba", "1a", 0.2522, 0.6948, 0.9997], ["Ba", "1a", 0.4971, 0.6736, 0.6674], ["Ba", "1a", 0.5036, 0.3839, 0.3174], ["Ba", "1a", 0.5032, 0.0257, 0.0258], ["Ba", "1a", 0.748, 0.0599, 0.3373], ["Ba", "1a", 0.7516, 0.3417, 0.6885], ["Ba", "1a", 0.7533, 0.6931, 0.9837], ["Pd", "1a", 0.091, 0.7015, 0.3257], ["Pd", "1a", 0.1709, 0.0427, 0.6572], ["Pd", "1a", 0.3326, 0.3664, 0.9917], ["Pd", "1a", 0.4129, 0.7027, 0.324], ["Pd", "1a", 0.5092, 0.9672, 0.7298], ["Pd", "1a", 0.6557, 0.3653, 0.9929], ["Pd", "1a", 0.7521, 0.7002, 0.4004], ["Pd", "1a", 0.8478, 0.04, 0.6605], ["Pd", "1a", 0.9942, 0.2952, 0.0667], ["O", "1a", 0.0078, 0.0437, 0.5076], ["O", "1a", 0.0092, 0.1821, 0.6785], ["O", "1a", 0.009, 0.8758, 0.8095], ["O", "1a", 0.1797, 0.2105, 1.0009], ["O", "1a", 0.1796, 0.3751, 0.1363], ["O", "1a", 0.219, 0.53, 0.8197], ["O", "1a", 0.2505, 0.706, 0.4791], ["O", "1a", 0.251, 0.8534, 0.1803], ["O", "1a", 0.2534, 0.5523, 0.3305], ["O", "1a", 0.2846, 0.2159, 0.4933], ["O", "1a", 0.3221, 0.0345, 0.8126], ["O", "1a", 0.3254, 0.8999, 0.6461], ["O", "1a", 0.493, 0.2123, 0.1595], ["O", "1a", 0.4947, 0.3476, 0.8508], ["O", "1a", 0.4955, 0.5161, 0.9893], ["O", "1a", 0.5278, 0.7051, 0.151], ["O", "1a", 0.5637, 0.5482, 0.4767], ["O", "1a", 0.5664, 0.8508, 0.3324], ["O", "1a", 0.6947, 0.8928, 0.6525], ["O", "1a", 0.6983, 0.0236, 0.823], ["O", "1a", 0.7283, 0.2161, 0.4991], ["O", "1a", 0.7745, 0.5282, 0.8195], ["O", "1a", 0.8064, 0.2036, 0.0078], ["O", "1a", 0.8074, 0.3747, 0.1397], ["O", "1a", 0.9362, 0.8528, 0.3271], ["O", "1a", 0.9414, 0.5515, 0.4845], ["O", "1a", 0.9762, 0.6915, 0.1585]], "relaxed_in": "r²SCAN", "starting_structure": "a guess, made by putting other elements into another crystal's structure, and relaxing or resizing it with learned potentials"}, "values": {"refractive_index_at_long_wavelengths": 2.28, "electronic_permittivity": 5.21, "refractive_index_at_589_nm": 2.4, "refractive_index_at_589_nm_by_polarisation": {"at 8° from b": 2.31, "nearly perpendicular to the ab plane": 2.32, "along a": 2.56}, "birefringence_at_long_wavelengths": 0.206, "birefringence_at_589_nm": 0.25, "abbe_number": 14, "onset_of_direct_absorption_at_1_per_μm_eV": 3.17, "onset_above_band_gap_eV": 0.16, "onset_of_direct_absorption_at_10_per_μm_eV": 3.55, "direct_absorption_at_589_nm_per_μm": 0, "efficiency_of_an_ideal_solar_cell_0.5_μm_thick_by_direct_absorption_percent": 2.8}, "ground_state": {"method": "r²SCAN", "program": "dft", "energy_above_hull_meV_per_atom": 0, "magnetic_order": "none"}, "notes_on_the_results": {"notes": ["Every transition is moved up by 1.37 eV, which makes the least direct gap 3.12 eV, as in HSE06. The band gap in HSE06 is 3.01 eV, and without phonons nothing is absorbed between the two.", "The transition across r²SCAN's least direct gap, at Γ, is forbidden or nearly so: its Kane energy 2|p|²/m is under 0.01 eV. The first transition at that point whose mean Kane energy is 1 eV or more lies 1.99 eV higher.", "The polarisations' onsets lie close together: their spread, from where one reaches 1 per μm to where all do, is 0.06 eV.", "Up to 10 eV, the mean ε₂, smoothed by 0.1 eV, has a peak of 7.4 at 5.3 eV.", "Sunlight (AM1.5G) offers 1.8 mA/cm² above the band gap of 3.01 eV, of which a film 500 nm thick on a mirror, with no reflection at its front, absorbs 1.1 by direct transitions. With only the radiative loss of a perfect absorber with that gap, a film's efficiency would be 2.8%."]}, "run_times": {"this_property": ["HSE06 single point with band energies (48 atoms, 12 k-points, bands at 5 k-points): 73 s on 32 vCPUs (AMD EPYC).", "r²SCAN single point with independent-particle optics (48 atoms, 36 k-points, 481 bands, k·p interpolation between the k-points): 2.8 min on 16 vCPUs (AMD EPYC).", "r²SCAN single point with independent-particle optics (48 atoms, 36 k-points, 1 k-point for the optics, 175 empty bands): 2.1 min on 16 vCPUs (AMD EPYC).", "Together these used 2.0 vCPU-hours."]}}